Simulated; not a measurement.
{"formula": "Sn4TeSe3", "space_group": "Pm", "property": "electric field gradients and quadrupole couplings", "method": {"name": "r²SCAN+rVV10", "program": "dft", "known_error": "In our tests on 74 crystals, 83 quadrupole couplings of various elements lay typically 10% from the measured ones, and within 25% four times in five, though small ones can be far off."}, "notes": ["The gradients are for atoms at rest. Vzz is the tensor's principal value of largest size. A site's number counts its element's sites in the structure's order.", "Spin–orbit coupling is left out, which can move the gradients at and beside Sn and Te. In our tests it moved some heavy elements' by next to nothing, and Bi's in Bi₂Se₃ by over half.", "The remaining notes are on the crystal's structure and ground state.", "Without spin–orbit coupling, a narrow gap in r²SCAN+rVV10 of a compound of Sb, Te, Hg or Tl can be too wide as well as too narrow."], "caution": "Some of these results are doubtful; see the notes after them.", "values": {"sites": {"Sn1": {"Vzz_1e21_V_per_m2": -10.7, "asymmetry": 0.35}, "Sn2": {"Vzz_1e21_V_per_m2": -10.6, "asymmetry": 0.23}, "Sn3": {"Vzz_1e21_V_per_m2": -8.31, "asymmetry": 0.62}, "Sn4": {"Vzz_1e21_V_per_m2": -12.6, "asymmetry": 0.2}, "Te": {"Vzz_1e21_V_per_m2": -9.62, "asymmetry": 0.91}, "Se1": {"Vzz_1e21_V_per_m2": -7.61, "asymmetry": 0.16, "Vzz_axis": "at 51° to its shortest bond (to Sn)"}, "Se2": {"Vzz_1e21_V_per_m2": -7.65, "asymmetry": 0.19, "Vzz_axis": "at 60° to its shortest bond (to Sn)"}, "Se3": {"Vzz_1e21_V_per_m2": -9.13, "asymmetry": 0.05, "Vzz_axis": "at 53° to its shortest bond (to Sn)"}}}, "structure": {"cell": {"a": 4.674, "b": 4.191, "c": 11.659, "beta": 90.09}, "sites": [["Sn", "1a", 0, 0, 0], ["Sn", "1a", 0.2414, 0, 0.518], ["Sn", "1b", 0.4394, 0.5, 0.271], ["Sn", "1b", 0.7477, 0.5, 0.7769], ["Te", "1a", 0.8777, 0, 0.2507], ["Se", "1a", 0.3613, 0, 0.7504], ["Se", "1b", 0.3802, 0.5, 0.0362], ["Se", "1b", 0.8557, 0.5, 0.5462]], "relaxed_in": "r²SCAN+rVV10", "starting_structure": "a calculated one from the Materials Project"}, "ground_state": {"method": "r²SCAN+rVV10", "program": "dft", "energy_above_hull_meV_per_atom": 14, "magnetic_order": "none"}, "notes_on_the_results": {"notes": ["By Löwdin's projections, Se1's p orbital along the axis of Vzz holds 1.58 electrons, and the two across it 1.46 each on average; Se2's p orbital along the axis of Vzz holds 1.58 electrons, and the two across it 1.45 each on average; Se3's p orbital along the axis of Vzz holds 1.60 electrons, and the two across it 1.45 each on average. These counts move charge from anions to cations, so they compare only between sites with like neighbours, and to about 0.03 electron. In our tests an imbalance of under 0.2 electron followed the gradient poorly.", "Where the asymmetry is near 1, Vzz's sign and axis say little."]}, "run_times": {"this_property": ["r²SCAN+rVV10 single point with electric field gradients (8 atoms, 160 k-points): 34 s on 4 vCPUs (AMD EPYC).", "r²SCAN+rVV10 single point (8 atoms, 160 k-points): 37 s on 4 vCPUs (AMD EPYC).", "Together these used 4.7 vCPU-minutes."]}}